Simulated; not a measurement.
{"material": "amorphous SiO₂/largely crystalline HfO₂ with an oxide layer of 75% Ba and 25% Ga", "family": "dipole layers between amorphous silica and largely crystalline hafnia", "design": {"dopant": "Ba", "codopant": "Ga", "share": 25}, "added_cations_1e14_per_cm2": {"Ba": 5.44, "Ga": 1.81}, "method": "Learned potentials made this structure. NEP89 quenched the two films, and PET-MAD relaxed them, and then, with every mass set to 25 u, melted the middle of the stack at 5000 K, held it at 3200 K for 4.5 ps, cooled it to 1400 K in 9 ps and then to 100 K, and relaxed it. r²SCAN at 500 eV (PAW, Γ point, dipole correction) then relaxed it for up to 12 steps, towards 0.12 eV/Å. Atoms tagged 0 stayed where the potentials put them, and those tagged 2 moved as one body. The undoped stacks' and crystalline oxides' values were calculated beforehand in the DFT code, with the same PAW files. A threshold shift is the vacuum step of a blank, which is the same stack with a layer of HfO₂, less this stack's.", "check_against_measurements": "This method missed its check: for six elements, differences between mean shifts were 0.32 V off, where 0.25 was allowed and predicting no change gives 0.44. That supports a large change's direction, and not its size. The other quantities are unchecked. No measured shift was compared for Ba. No measured shift was compared for Ga.", "limits": "There is no silicon channel, gate metal or fixed charge, and the layer was put at the interface by hand. The potentials have no explicit long-range electrostatics. PET-MAD's energies favour large dipoles more than r²SCAN's do, so it probably exaggerates differences between layers. The slab's free faces can set its gap. The melt's height is fixed by an assumed volume for each oxide, which the added thickness mostly repeats.", "note": "This is one small glass. Its step scatters from glass to glass by 0.6 to 1.2 V, depending on the layer, so only the mean of many is a prediction. A state's shares are as the DFT code divides it among the atoms, and another division would give other shares.", "zero_of_the_shifts": "The blank only adds HfO₂ to HfO₂, which should shift nothing, yet its vacuum step lies 0.26 ± 0.05 V from that of the stack with no layer, for an unknown cause. So the zero of these shifts is unsure by about that much, and those from the blank were mostly more negative than the measured ones.", "threshold_shift_of_all_cells_V": {"mean": -0.986, "standard_error": 0.088, "cells": 128, "mean_from_the_stack_with_no_layer": -0.721}, "r2SCAN": {"vacuum_step_hafnia_less_silica_eV": -0.553, "slab_gap_eV": 4.143, "highest_filled_state_shares": {"O": 0.95, "Si": 0.0, "Hf": 0.05, "Ba": 0.0, "Ga": 0.0}, "lowest_empty_state_shares": {"O": 0.65, "Si": 0.14, "Hf": 0.07, "Ba": 0.12, "Ga": 0.03}, "threshold_shift_V": -1.272, "largest_force_left_eV_per_angstrom": 0.108, "dopants": {"Ba": {"effective_coordination_number": 5.28, "oxygen_bond_angstrom": 2.733, "share_of_its_oxygens_on_Si": 0.46, "share_of_its_oxygens_on_Hf": 0.58}, "Ga": {"effective_coordination_number": 4.16, "oxygen_bond_angstrom": 1.887, "share_of_its_oxygens_on_Si": 0.38, "share_of_its_oxygens_on_Hf": 0.62}}, "Si_O_Si_bridges": 41, "oxygens_on_one_Si": 14, "O_O_bonds": 0}, "structure_from_the_learned_potentials": {"cell_angstrom": [10.5, 10.5, 29.0], "elements": "O Si O O O O O O Si Si O O O Si O O O Si O O Si O O O Si Si O Si Si Si Si O O O O O O Si Si O Si O Si O O O O O Si Si O O O Si O O O Si O O Si O Si O O Si Si O O O O O Hf O O O Hf O O O O O O O O O Hf O Hf O O O O O O O Hf O O O O O Hf O Hf O O O Hf O Hf Hf Hf O O O Hf O Hf Hf O O O Hf Hf O Hf O Hf O O Hf O O O Hf O Hf Hf Hf O Hf O O Ba Ba Ba O Ba O O O Ba Ga O O O Ga O O Ba", "tags": "11000011000111110101000110110001100010001001010111000100100101010110100021211122221122221212212211122111121222221212111121122122212211111212211111111111111111111", "positions_angstrom": [[8.533, 2.997, 11.892], [0.819, 1.283, 9.207], [7.84, 9.416, 5.543], [8.157, 5.403, 7.332], [1.144, 0.239, 5.79], [3.814, 4.537, 5.53], [7.277, 9.108, 10.302], [5.407, 0.415, 14.467], [5.002, 1.686, 6.065], [2.759, 5.348, 6.493], [5.724, 2.92, 5.319], [4.278, 0.821, 12.029], [7.016, 0.944, 9.453], [4.077, 0.95, 13.675], [6.99, 5.132, 11.601], [5.295, 7.139, 12.251], [7.448, 3.324, 8.84], [8.49, 4.555, 11.403], [1.737, 1.59, 7.912], [3.699, 2.527, 13.918], [8.158, 5.497, 5.704], [0.932, 2.723, 5.592], [3.029, 6.828, 5.911], [9.072, 4.846, 9.872], [8.681, 9.27, 11.164], [9.995, 9.21, 8.595], [9.851, 8.753, 10.128], [4.031, 0.95, 10.434], [6.322, 9.556, 6.109], [4.019, 7.942, 6.527], [8.679, 4.283, 8.382], [5.095, 5.669, 9.94], [9.495, 5.441, 12.377], [1.177, 5.092, 6.392], [6.14, 9.698, 7.727], [0.122, 8.522, 5.547], [8.188, 5.785, 16.433], [4.744, 5.787, 8.389], [5.435, 4.437, 5.774], [9.903, 0.354, 8.645], [5.438, 5.688, 11.582], [5.652, 0.36, 5.448], [0.051, 3.935, 6.169], [2.863, 10.438, 13.971], [9.838, 3.474, 7.564], [4.875, 2.311, 9.971], [8.956, 8.503, 7.583], [4.773, 10.095, 9.852], [9.934, 7.008, 12.802], [6.221, 2.254, 8.96], [4.578, 7.365, 7.963], [5.369, 8.294, 5.695], [9.338, 4.465, 5.216], [9.044, 1.647, 12.738], [8.583, 6.984, 5.304], [2.973, 9.179, 6.436], [2.403, 0.824, 10.184], [1.333, 9.26, 6.393], [5.412, 1.902, 7.61], [0.342, 2.42, 10.155], [9.041, 8.372, 5.961], [8.965, 0.249, 11.786], [1.845, 1.586, 6.292], [8.734, 8.092, 12.308], [5.596, 4.886, 7.336], [4.166, 2.553, 17.015], [6.326, 9.993, 9.315], [3.397, 1.702, 5.882], [9.641, 7.049, 14.417], [3.217, 5.222, 8.075], [0.969, 8.95, 7.95], [6.674, 5.241, 5.075], [6.429, 7.73, 23.499], [2.546, 2.574, 16.735], [10.385, 5.991, 23.872], [0.969, 5.998, 16.725], [7.906, 9.493, 18.336], [4.022, 5.908, 20.299], [2.327, 9.487, 23.919], [5.132, 9.478, 23.868], [2.646, 4.232, 22.095], [10.426, 4.243, 21.909], [3.958, 9.405, 20.166], [6.184, 4.876, 14.652], [2.328, 5.981, 23.913], [7.902, 0.733, 22.108], [6.428, 0.73, 23.495], [7.574, 9.483, 23.925], [10.465, 4.222, 19.804], [10.432, 0.734, 21.912], [6.469, 9.528, 19.808], [10.378, 2.494, 23.863], [2.651, 0.732, 22.104], [3.712, 7.106, 18.098], [5.182, 7.724, 21.91], [7.904, 7.737, 22.114], [2.438, 2.396, 18.954], [4.382, 4.687, 12.35], [3.506, 5.072, 15.501], [5.175, 4.229, 21.902], [2.322, 2.486, 23.914], [9.075, 2.528, 20.223], [5.322, 0.688, 19.706], [1.496, 0.555, 18.767], [6.969, 0.94, 15.612], [10.434, 7.748, 21.919], [5.427, 2.626, 16.061], [7.898, 4.238, 22.102], [3.766, 5.981, 22.386], [7.569, 2.483, 23.914], [9.016, 5.987, 22.398], [1.178, 4.235, 23.492], [2.867, 5.499, 17.297], [5.181, 0.726, 21.907], [6.701, 0.788, 17.949], [5.131, 5.974, 23.864], [5.167, 7.661, 19.65], [1.029, 2.513, 20.301], [10.174, 7.414, 16.34], [7.983, 6.103, 18.54], [5.127, 2.482, 23.861], [6.727, 4.347, 18.109], [6.67, 7.703, 18.169], [1.184, 7.737, 23.502], [1.178, 0.736, 23.497], [0.834, 8.857, 16.584], [3.767, 9.482, 22.391], [7.574, 5.98, 23.923], [9.011, 2.487, 22.389], [9.276, 9.642, 20.103], [10.384, 9.495, 23.883], [3.762, 2.483, 22.384], [3.907, 2.473, 20.31], [9.212, 0.897, 18.114], [6.398, 2.479, 19.877], [7.904, 2.493, 18.459], [6.507, 5.992, 19.994], [6.424, 4.231, 23.49], [10.314, 0.85, 19.8], [9.02, 9.487, 22.403], [2.652, 7.735, 22.107], [5.344, 4.325, 19.822], [9.356, 4.045, 18.168], [9.3, 5.863, 20.152], [1.103, 0.562, 15.642], [1.506, 8.334, 19.381], [10.06, 4.035, 15.54], [9.212, 7.77, 18.07], [1.81, 3.34, 11.866], [0.919, 7.314, 12.394], [10.487, 2.035, 13.382], [7.752, 9.669, 16.194], [6.849, 7.463, 14.477], [6.877, 4.299, 16.213], [4.155, 3.891, 18.074], [1.698, 4.424, 18.758], [4.162, 1.28, 18.068], [4.51, 4.216, 14.183], [7.947, 2.717, 16.314], [8.05, 1.312, 13.986], [3.041, 8.554, 12.046]]}, "structure_after_r2SCAN": {"cell_angstrom": [10.5, 10.5, 29.0], "elements": "O Si O O O O O O Si Si O O O Si O O O Si O O Si O O O Si Si O Si Si Si Si O O O O O O Si Si O Si O Si O O O O O Si Si O O O Si O O O Si O O Si O Si O O Si Si O O O O O Hf O O O Hf O O O O O O O O O Hf O Hf O O O O O O O Hf O O O O O Hf O Hf O O O Hf O Hf Hf Hf O O O Hf O Hf Hf O O O Hf Hf O Hf O Hf O O Hf O O O Hf O Hf Hf Hf O Hf O O Ba Ba Ba O Ba O O O Ba Ga O O O Ga O O Ba", "tags": "11000011000111110101000110110001100010001001010111000100100101010110100021211122221122221212212211122111121222221212111121122122212211111212211111111111111111111", "positions_angstrom": [[8.292, 2.828, 11.64], [0.835, 1.267, 9.219], [7.84, 9.416, 5.543], [8.157, 5.403, 7.332], [1.144, 0.239, 5.79], [3.814, 4.537, 5.53], [7.197, 9.029, 10.233], [4.952, 0.28, 14.401], [5.002, 1.686, 6.065], [2.759, 5.348, 6.493], [5.724, 2.92, 5.319], [4.194, 0.656, 11.924], [6.965, 0.928, 9.488], [3.713, 0.841, 13.484], [6.83, 5.019, 11.599], [5.115, 7.063, 12.201], [7.448, 3.324, 8.84], [8.299, 4.418, 11.323], [1.737, 1.59, 7.912], [3.318, 2.427, 13.636], [8.158, 5.497, 5.704], [0.932, 2.723, 5.592], [3.029, 6.828, 5.911], [9.001, 4.864, 9.877], [8.599, 9.13, 11.084], [9.995, 9.21, 8.595], [9.832, 8.689, 10.095], [3.936, 0.906, 10.358], [6.322, 9.556, 6.109], [4.019, 7.942, 6.527], [8.679, 4.283, 8.382], [5.085, 5.648, 9.912], [9.315, 5.184, 12.38], [1.177, 5.092, 6.392], [6.14, 9.698, 7.727], [0.122, 8.522, 5.547], [7.867, 5.693, 16.124], [4.744, 5.787, 8.389], [5.435, 4.437, 5.774], [9.903, 0.354, 8.645], [5.286, 5.607, 11.554], [5.652, 0.36, 5.448], [0.051, 3.935, 6.169], [2.461, 10.347, 13.657], [9.838, 3.474, 7.564], [4.808, 2.272, 9.946], [8.956, 8.503, 7.583], [4.693, 10.073, 9.744], [9.779, 6.781, 12.644], [6.195, 2.249, 8.979], [4.578, 7.365, 7.963], [5.369, 8.294, 5.695], [9.338, 4.465, 5.216], [8.763, 1.535, 12.58], [8.583, 6.984, 5.304], [2.973, 9.179, 6.436], [2.3, 0.72, 10.116], [1.333, 9.26, 6.393], [5.412, 1.902, 7.61], [0.319, 2.436, 10.111], [9.041, 8.372, 5.961], [8.899, 0.093, 11.718], [1.845, 1.586, 6.292], [8.619, 7.877, 12.128], [5.596, 4.886, 7.336], [3.804, 2.471, 16.65], [6.266, 9.984, 9.304], [3.397, 1.702, 5.882], [9.498, 6.91, 14.234], [3.217, 5.222, 8.075], [0.969, 8.95, 7.95], [6.674, 5.241, 5.075], [6.032, 7.623, 23.108], [2.186, 2.479, 16.37], [9.988, 5.884, 23.482], [0.657, 5.983, 16.586], [7.56, 9.406, 18.005], [3.617, 5.792, 19.878], [1.93, 9.381, 23.529], [4.735, 9.372, 23.478], [2.249, 4.125, 21.705], [10.029, 4.136, 21.518], [3.573, 9.318, 19.782], [5.773, 4.899, 14.44], [1.931, 5.875, 23.523], [7.504, 0.626, 21.717], [6.03, 0.624, 23.105], [7.176, 9.377, 23.534], [10.116, 4.12, 19.43], [10.035, 0.628, 21.521], [6.084, 9.431, 19.426], [9.981, 2.388, 23.472], [2.254, 0.626, 21.714], [3.432, 7.072, 17.695], [4.785, 7.618, 21.52], [7.507, 7.63, 21.724], [2.066, 2.28, 18.58], [4.14, 4.616, 12.169], [3.021, 4.974, 15.169], [4.778, 4.122, 21.512], [1.924, 2.38, 23.524], [8.701, 2.429, 19.849], [4.944, 0.598, 19.332], [1.125, 0.449, 18.391], [6.61, 0.842, 15.348], [10.037, 7.642, 21.529], [5.062, 2.616, 15.689], [7.501, 4.132, 21.712], [3.369, 5.875, 21.995], [7.172, 2.377, 23.523], [8.619, 5.88, 22.008], [0.781, 4.129, 23.101], [2.55, 5.431, 17.016], [4.784, 0.619, 21.517], [6.342, 0.704, 17.585], [4.734, 5.868, 23.474], [4.805, 7.581, 19.252], [0.655, 2.404, 19.926], [9.904, 7.386, 16.121], [7.617, 6.035, 18.198], [4.73, 2.376, 23.47], [6.393, 4.256, 17.782], [6.317, 7.62, 17.77], [0.787, 7.63, 23.112], [0.781, 0.629, 23.106], [0.594, 8.792, 16.348], [3.37, 9.376, 22.0], [7.177, 5.873, 23.532], [8.614, 2.381, 21.998], [8.883, 9.563, 19.729], [9.986, 9.388, 23.492], [3.365, 2.376, 21.994], [3.532, 2.352, 19.921], [8.853, 0.808, 17.736], [6.026, 2.38, 19.51], [7.546, 2.406, 18.11], [6.122, 5.922, 19.622], [6.027, 4.125, 23.1], [9.946, 0.757, 19.422], [8.623, 9.381, 22.012], [2.255, 7.628, 21.716], [4.979, 4.236, 19.456], [9.034, 3.905, 17.797], [8.928, 5.747, 19.775], [0.706, 0.494, 15.377], [1.19, 8.259, 19.039], [9.805, 4.007, 15.274], [8.852, 7.705, 17.781], [1.446, 3.63, 11.864], [0.777, 6.94, 12.17], [10.122, 2.009, 13.322], [7.476, 9.585, 15.867], [6.549, 7.44, 14.386], [6.575, 4.216, 15.888], [3.814, 3.801, 17.703], [1.365, 4.294, 18.406], [3.813, 1.187, 17.676], [4.169, 4.095, 13.992], [7.603, 2.63, 15.958], [7.606, 1.175, 13.659], [2.824, 8.437, 11.899]]}, "run_times": ["melt and quench of 2 cells with the learned potential PET-MAD, 64 runs (161 atoms): 2,061 to 5,702 s each on 4 vCPUs (AMD EPYC, Intel Xeon).", "r²SCAN relaxation, 128 runs (161 atoms): 118 to 1,322 s each on 16 vCPUs (AMD EPYC, Intel Xeon).", "HSE06 single point, 4 runs (161 atoms): 533 to 965 s each on 16 vCPUs (AMD EPYC, Intel Xeon)."]}